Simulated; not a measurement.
{"series": "Exchange of hydroxide, oxide or water for Cl⁻, and a proton, to give M(IV) with 2 × chloride, at a net charge of −2", "what_changes": "the element M", "about": "These values are gathered from the members' own records, and the series may have further members that aren't given here. A pair of members is compared in the methods that have both. The methods disagree on it if two put it in opposite orders, each by more than any stated margin, and it's otherwise too close to tell if one is within that margin. Signs are counted likewise. A percentage is null where the mean size is within the margin. Agreement between methods doesn't show that they're right.", "quantities": [{"quantity": "log₁₀ K of exchange, with 12 outer waters", "methods_and_checks": ["Single points in def2-TZVPD and SMD water, with any CCSD(T) in a local approximation (DLPNO) and near its basis limit, on B3LYP-D4's structures and vibrations of the lowest forms that a learned potential proposed, at 25 °C. Any CCSD(T) has ωB97M-V's outer waters. All methods share their arrangements, which scatter by about 6 kJ/mol a solute, so small differences between members may be chance. We found too few measured constants of this sort to check it. As a rough guide, this is the check of our binding constants. Against 553 binding constants that were measured, or follow from measured constants, ωB97M-V's values with 12 outer waters were 2.5 powers of ten off on average (50% of their mean size), with a mean error of +1.8."], "members": [{"member": "Ti", "note": "[TiO₂Cl(OH)]²⁻ + Cl⁻ + H₂O + H⁺ ⇌ [TiOCl₂(OH)₂(H₂O)]²⁻. Its record lists a doubt.", "ωB97M-V": 8.1, "PBE0-D3(BJ)": 2.8, "r²SCAN-D4": 3.7}, {"member": "Sn", "note": "[SnCl(OH)₅]²⁻ + Cl⁻ + H⁺ ⇌ [SnCl₂(OH)₄]²⁻ + H₂O.", "ωB97M-V": 3.3, "PBE0-D3(BJ)": 2.8, "r²SCAN-D4": 1.3, "CCSD(T)": 4.6}, {"member": "Hf", "note": "[HfCl(OH)₅]²⁻ + Cl⁻ + H⁺ ⇌ [HfCl₂(OH)₄]²⁻ + H₂O.", "ωB97M-V": 2.4, "PBE0-D3(BJ)": 1.6, "r²SCAN-D4": 0.1, "CCSD(T)": 3.8}, {"member": "Pt", "note": "[PtCl(OH)₅]²⁻ + Cl⁻ + H⁺ ⇌ [PtCl₂(OH)₄]²⁻ + H₂O.", "ωB97M-V": 5.5, "PBE0-D3(BJ)": 4.5, "r²SCAN-D4": 3.6, "CCSD(T)": 7.3}], "agreement": {"margin": 0.5, "all methods": {"on_each_member's_sign": {"agree": 3, "disagree": 0, "too_close_to_tell": 1}, "on_each_pair's_order": {"agree": 4, "disagree": 1, "too_close_to_tell": 1}}, "PBE0-D3(BJ) against ωB97M-V": {"on_each_member's_sign": {"agree": 4, "disagree": 0}, "on_each_pair's_order": {"agree": 4, "disagree": 1, "too_close_to_tell": 1}, "mean_difference": -1.9, "mean_absolute_difference_as_percent_of_the_mean_size": 39.4, "mean_absolute_difference_in_changes_between_members_as_percent_of_their_mean_size": 75.6}, "r²SCAN-D4 against ωB97M-V": {"on_each_member's_sign": {"agree": 3, "disagree": 0, "too_close_to_tell": 1}, "on_each_pair's_order": {"agree": 5, "disagree": 0, "too_close_to_tell": 1}, "mean_difference": -2.65, "mean_absolute_difference_as_percent_of_the_mean_size": 54.9, "mean_absolute_difference_in_changes_between_members_as_percent_of_their_mean_size": 40.4}, "CCSD(T) against ωB97M-V": {"on_each_member's_sign": {"agree": 3, "disagree": 0}, "on_each_pair's_order": {"agree": 3, "disagree": 0}, "mean_difference": 1.5, "mean_absolute_difference_as_percent_of_the_mean_size": 40.2, "mean_absolute_difference_in_changes_between_members_as_percent_of_their_mean_size": 16.1}}}, {"quantity": "log₁₀ K of exchange, with no outer waters", "methods_and_checks": ["Single points in def2-TZVPD and SMD water, with any CCSD(T) in a local approximation (DLPNO) and near its basis limit, on B3LYP-D4's structures and vibrations of the lowest forms that a learned potential proposed, at 25 °C. Each species' form was chosen by ωB97M-V, allowing for outer waters, and so needn't be its lowest without them, or in another method. We found too few measured constants of this sort to check it. As a rough guide, this is the check of our binding constants. Against 553 binding constants that were measured, or follow from measured constants, ωB97M-V's values with no outer waters were 9.3 powers of ten off on average (185% of their mean size), with a mean error of +9.3.", {"for": ["Ti"], "about": "The local approximation can err more for a metal's oxo ions than for other species. On seven such reactions it was within 0.04 eV of canonical CCSD(T) for four, and off by 1.0, 2.2 and 2.3 powers of ten for the rest, the last being for HMnO₄'s pKa with no outer waters, which it puts at −2.0 against the canonical −4.3 (about 50% off)."}], "members": [{"member": "Ti", "note": "[TiO₂Cl(OH)]²⁻ + Cl⁻ + H⁺ ⇌ [TiOCl₂(OH)₂]²⁻. Its record lists a doubt.", "ωB97M-V": 16.1, "PBE0-D3(BJ)": 18.2, "r²SCAN-D4": 17.5, "LC-ωPBE-D3(BJ)": 18.6, "CCSD(T)": 19.0}, {"member": "Sn", "note": "[SnCl(OH)₅]²⁻ + Cl⁻ + H⁺ ⇌ [SnCl₂(OH)₄]²⁻ + H₂O.", "ωB97M-V": 12.0, "PBE0-D3(BJ)": 15.6, "r²SCAN-D4": 14.1, "LC-ωPBE-D3(BJ)": 15.1, "CCSD(T)": 15.0}, {"member": "Hf", "note": "[HfCl(OH)₅]²⁻ + Cl⁻ + H⁺ ⇌ [HfCl₂(OH)₄]²⁻ + H₂O.", "ωB97M-V": 11.6, "PBE0-D3(BJ)": 15.0, "r²SCAN-D4": 13.7, "LC-ωPBE-D3(BJ)": 15.0, "CCSD(T)": 14.6}, {"member": "Pt", "note": "[PtCl(OH)₅]²⁻ + Cl⁻ + H⁺ ⇌ [PtCl₂(OH)₄]²⁻ + H₂O.", "ωB97M-V": 13.5, "PBE0-D3(BJ)": 16.8, "r²SCAN-D4": 15.5, "LC-ωPBE-D3(BJ)": 16.4, "CCSD(T)": 17.0}], "agreement": {"margin": 0.5, "all methods": {"on_each_member's_sign": {"agree": 4, "disagree": 0}, "on_each_pair's_order": {"agree": 5, "disagree": 0, "too_close_to_tell": 1}}, "PBE0-D3(BJ) against ωB97M-V": {"on_each_member's_sign": {"agree": 4, "disagree": 0}, "on_each_pair's_order": {"agree": 5, "disagree": 0, "too_close_to_tell": 1}, "mean_difference": 3.1, "mean_absolute_difference_as_percent_of_the_mean_size": 23.3, "mean_absolute_difference_in_changes_between_members_as_percent_of_their_mean_size": 30.7}, "r²SCAN-D4 against ωB97M-V": {"on_each_member's_sign": {"agree": 4, "disagree": 0}, "on_each_pair's_order": {"agree": 5, "disagree": 0, "too_close_to_tell": 1}, "mean_difference": 1.9, "mean_absolute_difference_as_percent_of_the_mean_size": 14.3, "mean_absolute_difference_in_changes_between_members_as_percent_of_their_mean_size": 14.7}, "LC-ωPBE-D3(BJ) against ωB97M-V": {"on_each_member's_sign": {"agree": 4, "disagree": 0}, "on_each_pair's_order": {"agree": 5, "disagree": 0, "too_close_to_tell": 1}, "mean_difference": 2.97, "mean_absolute_difference_as_percent_of_the_mean_size": 22.4, "mean_absolute_difference_in_changes_between_members_as_percent_of_their_mean_size": 19.3}, "CCSD(T) against ωB97M-V": {"on_each_member's_sign": {"agree": 4, "disagree": 0}, "on_each_pair's_order": {"agree": 5, "disagree": 0, "too_close_to_tell": 1}, "mean_difference": 3.1, "mean_absolute_difference_as_percent_of_the_mean_size": 23.3, "mean_absolute_difference_in_changes_between_members_as_percent_of_their_mean_size": 12.0}}}, {"quantity": "the product's shortest bond from the centre to that ligand, in Å", "methods_and_checks": ["B3LYP-D4 in C-PCM water, with no outer waters. Each species' form was chosen by ωB97M-V, allowing for outer waters, and so needn't be its lowest without them, or in another method."], "members": [{"member": "Ti", "note": "In [TiOCl₂(OH)₂]²⁻.", "B3LYP-D4": 2.433}, {"member": "Sn", "note": "In [SnCl₂(OH)₄]²⁻.", "B3LYP-D4": 2.571}, {"member": "Hf", "note": "In [HfCl₂(OH)₄]²⁻.", "B3LYP-D4": 2.653}, {"member": "Pt", "note": "In [PtCl₂(OH)₄]²⁻.", "B3LYP-D4": 2.385}]}]}